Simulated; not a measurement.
{"formula": "Mg3Rh2", "space_group": "I4/mmm", "property": "relaxed structure and formation energy", "method": {"name": "r²SCAN", "program": "dft", "known_error": "On alloys and other crystals with few anions or none in our tests, it missed measured formation enthalpies by 0.05 eV per atom and volumes by 1.5% on average. Its competing phases and elements may have used one too. Put on one zero, their energies agreed within 0.13 meV per atom in nine of ten, but about one magnetic run in fifty ended in another state."}, "notes": ["A learned potential took the relaxation's first steps, and DFT finished it. No distortion of lower symmetry was looked for, except any that an order of spins or orbitals brings, so the crystal may be unstable against one.", "The hull is built from a list of measured and predicted phases of these elements, in the same method. Most of those were relaxed by a learned potential and then loosely by DFT, which in a few left the potential's cell as it was.", "In our tests the cohesive energies of 22 transition metals missed by 0.4 eV per atom on average, and a compound carries its elements' errors in proportion.", "The states at the Fermi level are averaged over about 0.1 eV.", "A label such as Mg1 counts that element's sites, in the structure's order.", "The formation energy is relative to hcp Mg and fcc Rh."], "structure": {"cell": {"a": 3.163, "c": 15.913}, "sites": [["Mg", "2a", 0, 0, 0], ["Mg", "4e", 0, 0, 0.185], ["Rh", "4e", 0, 0, 0.4012]], "relaxed_in": "r²SCAN", "before_relaxation": {"source": "a guess, made by putting other elements into another crystal's structure, and relaxing or resizing it with learned potentials", "space_group": "I4/mmm", "cell": {"a": 3.161, "c": 15.847}, "sites": [["Mg", "2a", 0, 0, 0], ["Mg", "4e", 0, 0, 0.185], ["Rh", "4e", 0, 0, 0.4017]]}}, "values": {"formation_energy_eV_per_atom": -0.448, "energy_above_hull_meV_per_atom": 0, "cohesive_energy_eV_per_atom": 3.65, "band_gap_eV": 0.0, "states_at_fermi_level_per_eV_per_atom": 0.36, "unenhanced_sommerfeld_coefficient_mJ_per_K2_per_mol_of_atoms": 0.85, "density_g_per_cm3": 5.81, "volume_Å3_per_atom": 15.92, "magnetic_order": "none", "dimensions_of_bonding": 3, "is_polar": false, "nearest_neighbours_Å": {"Mg–Rh": 2.62}, "neighbours": {"Mg1": "8 Rh at 2.73 Å and 6 Mg (2 at 2.94 and 4 at 3.16 Å)", "Mg2": "4 Rh at 2.62 Å and 9 Mg (1 at 2.94, 4 at 3.05 and 4 at 3.16 Å)", "Rh": "8 Mg (4 at 2.62 and 4 at 2.73 Å) and 5 Rh (1 at 3.15 and 4 at 3.16 Å)"}, "lowest_mixture_of_other_formulas": [{"formula": "Mg2Rh", "space_group": "I4/mmm", "share_of_atoms": 0.6, "formation_energy_eV_per_atom": -0.429, "structure_is_from": "the Materials Project"}, {"formula": "MgRh", "space_group": "Pm-3m", "share_of_atoms": 0.4, "formation_energy_eV_per_atom": -0.467, "structure_is_from": "the Materials Project"}], "energy_above_that_mixture_meV_per_atom": -4}, "notes_on_the_results": {"notes": ["Learned potentials relaxed some other structures of this formula and put them higher, and DFT didn't calculate them. The nearest is in space group P4/mbm, and is estimated to lie about 60 meV per atom higher.", "The relaxed crystal is itself among the listed phases, one built by analogy with a form of Rh₂Pt₃.", "No lower state came from starting with parallel spins."]}, "run_times": {"relaxation_and_ground_state": ["The learned potential PET-MAD, first guess at the structure, which DFT may not use (5 atoms): 9 s on 4 vCPUs (AMD EPYC).", "r²SCAN single point, 5 runs (5 atoms): from 6 s (512 k-points, light settings) to 10 s (1,024 k-points) on 4 vCPUs (AMD EPYC), summing to 40 s.", "r²SCAN relaxation, 2 runs (5 atoms): 12 s (576 k-points, 7 steps) and 17 s (1,024 k-points, 6 steps) on 4 vCPUs (AMD EPYC).", "r²SCAN single point with band energies (5 atoms, 675 k-points, bands at 255 k-points): 13 s on 4 vCPUs (AMD EPYC).", "Together these used 6.1 vCPU-minutes."]}}